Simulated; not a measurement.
{"series": "Ions by the loss of NMe2 from AlH₃₋ₙ(NMe2)ₙ, in the gas", "what_changes": "the number of H ligands that NMe2 replaces, n", "about": "These values are gathered from the members' own records, and the series may have further members that aren't given here. A pair of members is compared in the methods that have both. The methods disagree on it if two put it in opposite orders, each by more than any stated margin, and it's otherwise too close to tell if one is within that margin. Signs are counted likewise. A percentage is null where the mean size is within the margin. Agreement between methods doesn't show that they're right.", "quantities": [{"quantity": "the threshold at 0 K of dissociative attachment, with the electron on what is lost, in eV", "methods_and_checks": ["A threshold is the least energy that an electron has to bring for the parts at rest, with no barrier or resonance calculated, and a negative one means that the step gives out energy. Single points in PySCF, in a triple-zeta basis with diffuse functions (quadruple zeta for CCSD(T)), on ωB97X-D3(BJ) structures, with a shared spin–orbit shift and, unless the value is vertical, zero-point energy. A member may never have been made. Each ion has the lowest form that any start reached. Other isomers weren't searched for, and may lie lower. Thresholds of attachment aren't checked against measurements."], "members": [{"member": "e⁻ + AlH2(NMe2) → AlH2 + NMe2⁻", "ωB97M-V": 3.65, "PBE0-D3(BJ)": 3.44, "r²SCAN-D4": 3.37, "B2GP-PLYP-D3(BJ)": 3.62, "CCSD(T)": 3.62}, {"member": "e⁻ + AlH(NMe2)2 → AlH(NMe2) + NMe2⁻", "ωB97M-V": 3.53, "PBE0-D3(BJ)": 3.28, "r²SCAN-D4": 3.18, "B2GP-PLYP-D3(BJ)": 3.44, "CCSD(T)": 3.45}, {"member": "e⁻ + Al(NMe2)3 → Al(NMe2)2 + NMe2⁻", "ωB97M-V": 3.61, "PBE0-D3(BJ)": 3.35, "r²SCAN-D4": 3.23, "B2GP-PLYP-D3(BJ)": 3.51, "CCSD(T)": 3.51}], "agreement": {"margin": 0.05, "all methods": {"on_each_member's_sign": {"agree": 3, "disagree": 0}, "on_each_pair's_order": {"agree": 1, "disagree": 0, "too_close_to_tell": 2}}, "PBE0-D3(BJ) against ωB97M-V": {"on_each_member's_sign": {"agree": 3, "disagree": 0}, "on_each_pair's_order": {"agree": 2, "disagree": 0, "too_close_to_tell": 1}, "mean_difference": -0.24, "mean_absolute_difference_as_percent_of_the_mean_size": 6.7, "mean_absolute_difference_in_changes_between_members_as_percent_of_their_mean_size": 41.7}, "r²SCAN-D4 against ωB97M-V": {"on_each_member's_sign": {"agree": 3, "disagree": 0}, "on_each_pair's_order": {"agree": 1, "disagree": 0, "too_close_to_tell": 2}, "mean_difference": -0.337, "mean_absolute_difference_as_percent_of_the_mean_size": 9.4, "mean_absolute_difference_in_changes_between_members_as_percent_of_their_mean_size": 83.3}, "B2GP-PLYP-D3(BJ) against ωB97M-V": {"on_each_member's_sign": {"agree": 3, "disagree": 0}, "on_each_pair's_order": {"agree": 2, "disagree": 0, "too_close_to_tell": 1}, "mean_difference": -0.0733, "mean_absolute_difference_as_percent_of_the_mean_size": 2.0, "mean_absolute_difference_in_changes_between_members_as_percent_of_their_mean_size": 58.3}, "CCSD(T) against ωB97M-V": {"on_each_member's_sign": {"agree": 3, "disagree": 0}, "on_each_pair's_order": {"agree": 2, "disagree": 0, "too_close_to_tell": 1}, "mean_difference": -0.07, "mean_absolute_difference_as_percent_of_the_mean_size": 1.9, "mean_absolute_difference_in_changes_between_members_as_percent_of_their_mean_size": 58.3}}}, {"quantity": "the threshold at 0 K of dissociative ionisation, in eV", "methods_and_checks": ["A threshold is the least energy that an electron has to bring for the parts at rest, with no barrier or resonance calculated, and a negative one means that the step gives out energy. Single points in PySCF, in a triple-zeta basis with diffuse functions (quadruple zeta for CCSD(T)), on ωB97X-D3(BJ) structures, with a shared spin–orbit shift and, unless the value is vertical, zero-point energy. A member may never have been made. Each ion has the lowest form that any start reached. Other isomers weren't searched for, and may lie lower. The check that follows covers only the members that are marked as within it. On 16 measured thresholds of dissociative ionisation (of halomethanes, three hydrides and three carbonyls), ωB97M-V is off by a mean of 0.25 eV (2.1%), which passes the limit of 3% that was set beforehand, as do its trends."], "members": [{"member": "e⁻ + AlH2(NMe2) → AlH2⁺ + NMe2 + 2 e⁻", "ωB97M-V": 11.08, "PBE0-D3(BJ)": 11.06, "r²SCAN-D4": 11.05, "B2GP-PLYP-D3(BJ)": 11.14, "CCSD(T)": 11.23}, {"member": "e⁻ + AlH(NMe2)2 → AlH(NMe2)⁺ + NMe2 + 2 e⁻", "ωB97M-V": 10.52, "PBE0-D3(BJ)": 10.45, "r²SCAN-D4": 10.41, "B2GP-PLYP-D3(BJ)": 10.51, "CCSD(T)": 10.62}, {"member": "e⁻ + Al(NMe2)3 → Al(NMe2)2⁺ + NMe2 + 2 e⁻", "ωB97M-V": 10.22, "PBE0-D3(BJ)": 10.11, "r²SCAN-D4": 10.06, "B2GP-PLYP-D3(BJ)": 10.18, "CCSD(T)": 10.29}], "agreement": {"margin": 0.05, "all methods": {"on_each_member's_sign": {"agree": 3, "disagree": 0}, "on_each_pair's_order": {"agree": 3, "disagree": 0}}, "PBE0-D3(BJ) against ωB97M-V": {"on_each_member's_sign": {"agree": 3, "disagree": 0}, "on_each_pair's_order": {"agree": 3, "disagree": 0}, "mean_difference": -0.0667, "mean_absolute_difference_as_percent_of_the_mean_size": 0.6, "mean_absolute_difference_in_changes_between_members_as_percent_of_their_mean_size": 10.5}, "r²SCAN-D4 against ωB97M-V": {"on_each_member's_sign": {"agree": 3, "disagree": 0}, "on_each_pair's_order": {"agree": 3, "disagree": 0}, "mean_difference": -0.1, "mean_absolute_difference_as_percent_of_the_mean_size": 0.9, "mean_absolute_difference_in_changes_between_members_as_percent_of_their_mean_size": 15.1}, "B2GP-PLYP-D3(BJ) against ωB97M-V": {"on_each_member's_sign": {"agree": 3, "disagree": 0}, "on_each_pair's_order": {"agree": 3, "disagree": 0}, "mean_difference": 0.00333, "mean_absolute_difference_as_percent_of_the_mean_size": 0.3, "mean_absolute_difference_in_changes_between_members_as_percent_of_their_mean_size": 11.6}, "CCSD(T) against ωB97M-V": {"on_each_member's_sign": {"agree": 3, "disagree": 0}, "on_each_pair's_order": {"agree": 3, "disagree": 0}, "mean_difference": 0.107, "mean_absolute_difference_as_percent_of_the_mean_size": 1.0, "mean_absolute_difference_in_changes_between_members_as_percent_of_their_mean_size": 9.3}}}, {"quantity": "the threshold at 0 K of dissociative attachment, with the electron on what remains, in eV", "methods_and_checks": ["A threshold is the least energy that an electron has to bring for the parts at rest, with no barrier or resonance calculated, and a negative one means that the step gives out energy. Single points in PySCF, in a triple-zeta basis with diffuse functions (quadruple zeta for CCSD(T)), on ωB97X-D3(BJ) structures, with a shared spin–orbit shift and, unless the value is vertical, zero-point energy. A member may never have been made. Each ion has the lowest form that any start reached. Other isomers weren't searched for, and may lie lower. Thresholds of attachment aren't checked against measurements."], "members": [{"member": "e⁻ + AlH2(NMe2) → AlH2⁻ + NMe2", "ωB97M-V": 3.01, "PBE0-D3(BJ)": 2.85, "r²SCAN-D4": 2.84, "B2GP-PLYP-D3(BJ)": 3.15, "CCSD(T)": 3.01}, {"member": "e⁻ + AlH(NMe2)2 → AlH(NMe2)⁻ + NMe2", "ωB97M-V": 2.85, "PBE0-D3(BJ)": 2.7, "r²SCAN-D4": 2.67, "B2GP-PLYP-D3(BJ)": 2.97, "CCSD(T)": 2.87}, {"member": "e⁻ + Al(NMe2)3 → Al(NMe2)2⁻ + NMe2", "ωB97M-V": 2.79, "PBE0-D3(BJ)": 2.65, "r²SCAN-D4": 2.59, "B2GP-PLYP-D3(BJ)": 2.9, "CCSD(T)": 2.8}], "agreement": {"margin": 0.05, "all methods": {"on_each_member's_sign": {"agree": 3, "disagree": 0}, "on_each_pair's_order": {"agree": 2, "disagree": 0, "too_close_to_tell": 1}}, "PBE0-D3(BJ) against ωB97M-V": {"on_each_member's_sign": {"agree": 3, "disagree": 0}, "on_each_pair's_order": {"agree": 2, "disagree": 0, "too_close_to_tell": 1}, "mean_difference": -0.15, "mean_absolute_difference_as_percent_of_the_mean_size": 5.2, "mean_absolute_difference_in_changes_between_members_as_percent_of_their_mean_size": 9.1}, "r²SCAN-D4 against ωB97M-V": {"on_each_member's_sign": {"agree": 3, "disagree": 0}, "on_each_pair's_order": {"agree": 3, "disagree": 0}, "mean_difference": -0.183, "mean_absolute_difference_as_percent_of_the_mean_size": 6.4, "mean_absolute_difference_in_changes_between_members_as_percent_of_their_mean_size": 13.6}, "B2GP-PLYP-D3(BJ) against ωB97M-V": {"on_each_member's_sign": {"agree": 3, "disagree": 0}, "on_each_pair's_order": {"agree": 3, "disagree": 0}, "mean_difference": 0.123, "mean_absolute_difference_as_percent_of_the_mean_size": 4.3, "mean_absolute_difference_in_changes_between_members_as_percent_of_their_mean_size": 13.6}, "CCSD(T) against ωB97M-V": {"on_each_member's_sign": {"agree": 3, "disagree": 0}, "on_each_pair's_order": {"agree": 3, "disagree": 0}, "mean_difference": 0.01, "mean_absolute_difference_as_percent_of_the_mean_size": 0.3, "mean_absolute_difference_in_changes_between_members_as_percent_of_their_mean_size": 9.1}}}]}